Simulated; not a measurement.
{"formula": "C12H8F12I2N2", "space_group": "P-1", "property": "orbital make-up of the electronic states", "method": {"name": "r²SCAN+rVV10, with Löwdin's projections of the states", "program": "our DFT code", "known_error": "In our tests on 61 crystals, our DFT code and VASP agreed within 0.05 eV on a centre and 1 point on a share nine times in ten, but another choice of orbitals often changes a share by 10 to 60% of itself, and typically moves a centre by 0.1 eV, or by 0.3 for an early metal's d and 0.7 for a metal's p."}, "notes": ["Our DFT code projects the states on free atoms' orbitals, made orthogonal by Löwdin's method, and our own script averages over energy, so counts and shares are approximate.", "A shell's centre is the mean energy of the middle 80% of its filled states, over all its element's atoms, and its marks are the means around their 10% and 90% points. Its count includes its share of the bonds, so a formally empty shell has one too.", "What a shell has below the lowest energy that is counted, as in the 2s bands of N, O and F, is left out, so its count can be short.", "Energies are from the valence-band top, and states are counted down to −12 eV. A shell may have gaps between its marks, so its centre is a mean and needn't be a level. Weight in a distant band can pull a mark far out, and the centre too.", "The shares of the highest filled and the lowest empty state are means over any states that are degenerate with them. Those within 0.3 eV can differ, since a flatter band nearby can outweigh that state.", "The rest of the states lies in shells that aren't named, such as most elements' outer s, or in no orbital, as between the atoms.", "These states are calculated without spin–orbit coupling, which would split I 5p.", "The remaining notes are on the crystal's structure and ground state.", "In a crystal of molecules, the gap in r²SCAN+rVV10 was typically 35 to 45% narrower than by G₀W₀ in our tests.", "With spin–orbit coupling a gap in r²SCAN+rVV10 is usually too narrow, so it needn't be nearer the real one than the gap without."], "values": {"filled_shells": {"C 2p": {"electrons_per_atom": 2.3, "centre_eV": -5.18, "lower_mark_eV": -9.6, "upper_mark_eV": -1.5}, "H 1s": {"electrons_per_atom": 0.7, "centre_eV": -4.25, "lower_mark_eV": -9.2, "upper_mark_eV": -1.5}, "N 2p": {"electrons_per_atom": 3.6, "centre_eV": -2.22, "lower_mark_eV": -3.9, "upper_mark_eV": -1.3}, "I 5p": {"electrons_per_atom": 4.9, "centre_eV": -0.37, "lower_mark_eV": -3.3, "upper_mark_eV": 0.0}, "F 2p": {"electrons_per_atom": 5.2, "centre_eV": -5.5, "lower_mark_eV": -9.1, "upper_mark_eV": -3.4}}, "shares_within_0.3_eV_of_the_valence_band_top_percent": {"I 5p": 93, "C 2p": 3, "F 2p": 2, "N 2p": 1, "the rest": 1}, "shares_within_0.3_eV_of_the_conduction_band_bottom_percent": {"I 5p": 41, "C 2p": 30, "F 2p": 6, "N 2p": 1, "the rest": 21}, "shares_of_the_highest_filled_state_percent": {"I 5p": 95, "C 2p": 3, "F 2p": 1, "the rest": 1}, "shares_of_the_lowest_empty_state_percent": {"I 5p": 40, "C 2p": 29, "F 2p": 5, "N 2p": 2, "H 1s": 1, "the rest": 23}}, "structure": {"cell": {"a": 5.194, "b": 6.682, "c": 13.685, "alpha": 74.67, "beta": 84.75, "gamma": 73.86}, "sites": [["C", "2i", 0.02, 0.29, 0.0964], ["C", "2i", 0.0323, 0.7369, 0.3245], ["C", "2i", 0.0617, 0.0356, 0.5405], ["C", "2i", 0.1518, 0.8329, 0.396], ["C", "2i", 0.2998, 0.1844, 0.0834], ["C", "2i", 0.3507, 0.0532, 0.0039], ["H", "2i", 0.2401, 0.9303, 0.0247], ["H", "2i", 0.2777, 0.1593, 0.9305], ["H", "2i", 0.3751, 0.0816, 0.157], ["H", "2i", 0.408, 0.309, 0.0621], ["N", "2i", 0.2031, 0.6237, 0.8941], ["I", "2i", 0.3496, 0.5729, 0.2359], ["F", "2i", 0.1003, 0.4016, 0.6203], ["F", "2i", 0.1421, 0.1036, 0.7381], ["F", "2i", 0.227, 0.1558, 0.4925], ["F", "2i", 0.2039, 0.8593, 0.6056], ["F", "2i", 0.2919, 0.9664, 0.339], ["F", "2i", 0.3194, 0.6696, 0.4587]], "relaxed_in": "r²SCAN+rVV10", "starting_structure": "a measured one from the Crystallography Open Database"}, "ground_state": {"method": "r²SCAN+rVV10", "program": "our DFT code", "energy_above_hull_meV_per_atom": 312, "magnetic_order": "none"}, "run_times": {"this_property": ["Our DFT code, r²SCAN+rVV10 single point with density of states (36 atoms, 60 k-points, 495-point k-mesh for the density of states): 1.8 min on 16 vCPUs (AMD EPYC)."]}}